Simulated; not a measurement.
{"formula": "SrPt2InSn", "space_group": "P4/nmm", "property": "Mössbauer parameters", "of": {"nucleus": "119Sn"}, "method": {"name": "r²SCAN", "program": "dft", "known_error": "In our tests its isomer shifts missed 27 measured ones by 0.12 mm/s on average, and its splittings were typically a quarter off, and too large for tin(II)."}, "notes": ["The parameters are for atoms at rest. Velocities are for the γ ray of 23.87 keV. The splitting has the sign of eQVzz, for the excited level's tabulated quadrupole moment Q of −132 mb (Stone, IAEA, INDC(NDS)-0833, 2021).", "The isomer shift is against CaSnO₃ or SnO₂, from the density at the nucleus by a straight line that is fitted to the measured shifts of 27 sites. How well it ranks similar crystals hasn't been tested.", "Spin–orbit coupling is left out, which can move the gradients at and beside Pt, In and Sn. In our tests it moved some heavy elements' by next to nothing, and Bi's in Bi₂Se₃ by over half."], "caution": "The crystal's structure or ground state is in some doubt; see the notes after the results.", "structure": {"origin_choice": 2, "cell": {"a": 4.624, "c": 10.872}, "sites": [["Sr", "2c", 0.25, 0.25, 0.2418], ["Pt", "2a", 0.75, 0.25, 0], ["Pt", "2c", 0.25, 0.25, 0.6354], ["In", "2b", 0.75, 0.25, 0.5], ["Sn", "2c", 0.25, 0.25, 0.8773]], "relaxed_in": "r²SCAN", "starting_structure": "a guess, made by putting other elements into a known structure and scaling its cell"}, "values": {"sites": {"Sn": {"isomer_shift_mm_per_s": 1.65, "quadrupole_splitting_mm_per_s": 0.24, "Vzz_1e21_V_per_m2": -2.88, "asymmetry": 0, "Vzz_axis": "along c (towards a neighbouring Pt)"}}}, "ground_state": {"method": "r²SCAN", "program": "dft", "energy_above_hull_meV_per_atom": 14, "magnetic_order": "none"}, "notes_on_the_results": {"notes": ["By Löwdin's projections, Sn's valence shell holds 1.37 s and 2.78 p electrons, of which the p orbital along the axis of Vzz holds 0.92 electrons, and the two across it 0.93 each on average. These counts move charge from anions to cations, so they compare only between sites with like neighbours, and to about 0.03 electron. In our tests an imbalance of under 0.2 electron followed the gradient poorly. In a few test crystals an s electron was worth about +3.6 mm/s of shift, and a p electron −0.4.", "The remaining notes are on the crystal's structure and ground state.", "The crystal lies 14 meV per atom above another structure of this formula, one from OQMD in space group P2_1/m."]}, "run_times": {"this_property": ["r²SCAN single point with electric field gradients (10 atoms, 1,620 k-points): 26 s on 16 vCPUs (Intel Xeon).", "r²SCAN single point with electric field gradients (10 atoms, 784 k-points): 49 s on 4 vCPUs (Intel Xeon).", "r²SCAN single point (10 atoms, 384 k-points): 43 s on 4 vCPUs (Intel Xeon).", "Together these used 13 vCPU-minutes."]}}